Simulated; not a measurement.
{"material": "amorphous Si₅₁Ta₃₁Hf₁₈ oxide", "nominal_atomic_percent": {"Hf": 5.71, "O": 68.3, "Si": 16.16, "Ta": 9.83}, "how_its_cells_were_made": "The learned potential PET-MAD-S 1.6 cooled 6 melts of about 102 atoms (starting temperature 4200 to 4500 K) at 93 to 98 K/ps, with its pressure corrected to DFT's, to 45% of their starting temperature, and then to 300 K in a few ps. VASP, in r²SCAN+rVV10 without spin, then relaxed each glass's atoms and volume at 0 K. Springs kept the hot anions from pairing. So fast a quench leaves more disorder than a real glass has, and the composition may really crystallise or unmix.", "cell": "Number 3 of 6. One cell's values scatter about the glass's.", "atoms_in_the_cell": {"Hf": 6, "O": 69, "Si": 16, "Ta": 10}, "structure": {"method": "A learned potential's quench, last relaxed in r²SCAN+rVV10 by our DFT code.", "cubic_cell_side_angstrom": 11.609, "positions_angstrom": {"Hf": [[3.37, 9.67, 4.14], [10.43, 0.82, 4.82], [6.87, 10.31, 2.85], [4.49, 6.28, 5.22], [7.67, 5.05, 6.44], [8.12, 11.36, 11.24]], "O": [[3.43, 11.26, 8.64], [9.19, 4.04, 2.49], [6.28, 3.39, 9.41], [3.35, 7.15, 6.75], [11.04, 7.61, 3.55], [8.24, 6.43, 2.53], [10.96, 11.5, 9.04], [0.37, 1.71, 11.14], [5.96, 2.54, 0.27], [10.53, 5.29, 0.24], [1.81, 10.6, 3.49], [0.74, 6.31, 6.16], [2.0, 0.6, 6.63], [5.21, 6.34, 3.38], [4.81, 7.05, 0.83], [0.37, 4.82, 8.33], [6.41, 6.67, 6.03], [6.14, 8.62, 2.37], [3.31, 4.8, 8.28], [1.08, 1.35, 4.26], [2.66, 5.89, 4.22], [10.46, 2.74, 4.36], [11.15, 8.19, 7.13], [7.39, 10.24, 9.81], [9.59, 5.62, 6.7], [5.32, 0.96, 9.92], [6.59, 4.22, 2.14], [9.98, 10.9, 11.49], [2.53, 3.0, 5.93], [1.37, 4.24, 10.74], [1.35, 7.11, 8.57], [1.34, 9.85, 7.8], [6.21, 1.34, 4.36], [4.67, 2.29, 2.49], [6.96, 10.2, 4.88], [11.03, 11.18, 6.26], [10.93, 9.15, 9.61], [3.58, 1.01, 4.57], [10.1, 3.59, 10.19], [4.28, 4.45, 0.87], [4.84, 11.07, 3.15], [10.95, 0.01, 3.09], [2.91, 0.89, 10.96], [9.92, 6.24, 9.41], [11.51, 5.0, 3.68], [3.01, 6.18, 10.77], [7.64, 3.03, 6.67], [1.58, 0.73, 1.61], [3.55, 8.35, 2.74], [7.85, 1.49, 10.45], [4.93, 8.44, 5.04], [5.13, 1.89, 6.75], [6.41, 9.23, 7.55], [8.75, 9.43, 2.69], [8.55, 0.75, 5.26], [7.97, 5.05, 10.79], [7.18, 5.53, 8.31], [4.97, 4.54, 6.15], [11.5, 3.19, 1.82], [7.09, 0.18, 7.61], [8.88, 9.88, 7.63], [1.68, 8.31, 4.9], [7.67, 4.79, 4.48], [0.95, 10.76, 11.12], [8.44, 7.97, 5.08], [5.48, 5.64, 10.39], [3.19, 9.87, 6.28], [7.17, 11.46, 1.31], [3.37, 2.29, 8.75]], "Si": [[7.86, 4.86, 2.9], [6.75, 4.94, 9.71], [2.28, 1.52, 5.34], [9.57, 5.12, 10.56], [7.43, 10.32, 8.22], [1.46, 0.61, 11.6], [5.37, 3.4, 1.49], [11.12, 10.55, 10.4], [10.66, 3.72, 3.11], [4.84, 1.08, 3.56], [4.38, 5.8, 11.55], [6.37, 2.11, 10.4], [3.75, 0.96, 9.57], [4.92, 7.55, 2.34], [2.54, 10.88, 7.36], [0.94, 0.22, 2.99]], "Ta": [[9.19, 7.81, 3.4], [10.92, 6.29, 7.81], [1.99, 5.46, 9.33], [11.47, 3.51, 11.52], [6.65, 8.59, 5.81], [10.77, 10.04, 7.77], [7.01, 1.4, 6.15], [1.8, 8.1, 6.82], [3.96, 3.27, 7.16], [0.91, 6.46, 4.32]]}}, "density": {"method": "The volume that VASP's r²SCAN+rVV10 gave after the learned potential's quench.", "known_error": "It was 4% from the measured density (root mean square) in 45 oxide glasses and dense films.", "g_per_cm3": 4.71}, "thermal_conductivity": {"method": "Calculated by the harmonic theory of Allen and Feldman, in r²SCAN+rVV10 without spin, by our plane-wave PAW DFT code. That relaxed the cell's atoms again at its volume, to 0.003 eV/Å, and found its force constants by perturbation theory, at 500 eV and Γ. They were interpolated to 4×4×4 wavevectors, with the long-ranged forces of the Born charges. A mode's diffusivity sums its couplings to the others by the heat flux, and we gave that sum's delta function a Gaussian's standard deviation of 1.3 meV, which is four spacings of the lower half of the modes. The modes have Bose–Einstein statistics, and the structure is frozen at every temperature. Anharmonicity, the long free paths of sound waves, any electrons' heat and a film's interfaces are left out.", "known_error": "It usually reads low, and it failed its check on films. For about 55 bulk oxide glasses at room temperature, it gave a median 0.8 of the measured value, and 0.65 to 1.1 for eight in ten. About a quarter of those were measured as diffusivities, which we multiplied by our own heat capacities. For 19 oxide and nitride films the median was 0.8 too, but that range was 0.5 to 1.6, and it predicted the changes between one laboratory's films no better than assuming none. In–Zn and In–Ga–Zn oxides read 0.45 to 0.75, and no oxide of Hf or Zr could be checked. Other temperatures are nearly unchecked, and the cold values can be much lower still, as Si₃N₄'s was at 100 K.", "at_300_k_w_per_m_k": 0.533, "along_x_y_and_z_at_300_k_w_per_m_k": [0.561, 0.478, 0.561], "by_temperature_w_per_m_k": {"100 K": 0.293, "150 K": 0.382, "200 K": 0.446, "250 K": 0.495, "300 K": 0.533, "400 K": 0.588, "500 K": 0.622, "600 K": 0.645}}, "dielectric_response": {"method": "Perturbation theory in r²SCAN+rVV10 by our DFT code, on a shifted 2×2×2 mesh, with the ions' part from the harmonic modes at Γ. One soft mode can dominate that part in a cell.", "known_error": "These weren't themselves checked against measurements. In 356 oxide cells both constants were a median 2% above those of a method in VASP, whose static constant erred by about 25% against measured oxides. That one was 1.6 to 1.8 times too high for five of nine films with much La or Zr, and only 0.4 to 0.6 of the four highest measured constants, those of Nb₂O₅, SrTa₂O₆, LaLuO₃ and a bismuth borate.", "electronic_dielectric_constant": 2.86, "static_dielectric_constant": 7.72, "mean_born_charges_e": {"Hf": 4.62, "O": -1.95, "Si": 3.52, "Ta": 5.06}}, "run_times": ["r²SCAN+rVV10 relaxation, perturbation theory with a field and Allen–Feldman sums in our DFT code (101 atoms): 610 s on 16 vCPUs (AMD EPYC)."]}